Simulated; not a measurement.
{"formula": "BaGeTeO6", "space_group": "P-6c2", "property": "Pockels effect", "method": {"name": "r²SCAN perturbation theory for χ⁽²⁾, the Raman tensors, the Born charges and the vibrations at Γ, in a clamped cell at 0 K and at low optical frequency", "program": "The DFT code, with our own scripts for combining those by Veithen, Gonze and Ghosez's formula", "known_error": "In our tests on ten bulk crystals with gaps over 1.5 eV in r²SCAN, a main entry was typically 16% from the measured one and 0.6 to 1.3 times it, but three or four times off against films of AlN and GaN, and other entries were rougher."}, "notes": ["r is in Voigt's notation, with x along a and z along c. Symmetry gives the entries that aren't listed, and all change sign in the inverted crystal.", "Each largest value is over all polarisations of the light and directions of the field. The field's sense, which isn't given, is the one that makes r positive, and its parts' signs follow that.", "A field E changes the refractive index n by −n³rE/2.", "The values leave out spin–orbit coupling.", "The remaining notes are on the crystal's structure and ground state.", "The gap in r²SCAN is typically 20 to 30% too narrow, by our tests."], "structure": {"cell": {"a": 5.109, "c": 11.669}, "sites": [["Ba", "2b", 0, 0, 0.25], ["Ge", "2c", "1/3", "2/3", 0], ["Te", "2e", "2/3", "1/3", 0], ["O", "12l", 0.0039, 0.3885, 0.093]], "relaxed_in": "r²SCAN", "starting_structure": "a calculated one from the Open Quantum Materials Database"}, "values": {"largest_r_pm_per_V": 0.84, "largest_n3r_pm_per_V": 5.26, "largest_n3r_over_the_permittivity_along_the_field_pm_per_V": 0.54, "of_the_largest_r": {"light_polarised": "along a", "field": "at θ = 90° from z and φ = 90° from x", "electrons_part_pm_per_V": 0.45, "ions_part_pm_per_V": 0.39, "clamped_permittivity_along_the_field": 9.7, "vibrations_that_give_most": [{"frequency_cm-1": 524, "part_pm_per_V": -0.39, "kinetic_energy": "89% on O"}, {"frequency_cm-1": 321, "part_pm_per_V": 0.36, "kinetic_energy": "81% on O and 13% on Ge"}, {"frequency_cm-1": 104, "part_pm_per_V": 0.15, "kinetic_energy": "68% on Ba, 14% on Te and 11% on O"}]}, "r_pm_per_V": {"r22": 0.84}, "electrons_parts_pm_per_V": {"r22": 0.45}, "ions_parts_pm_per_V": {"r22": 0.39}, "refractive_indices_for_light_polarised": {"across c": 1.841, "along c": 1.731}}, "ground_state": {"method": "r²SCAN", "program": "dft", "energy_above_hull_meV_per_atom": 0, "magnetic_order": "none"}, "notes_on_the_results": {"notes": ["The electrons' response keeps r²SCAN's own gap, which is about 3.9 eV on its k-mesh, though a mesh can miss the band edges. The cell is clamped, as above its acoustic resonances, so the part that a piezoelectric strain adds is left out.", "The product n³r is largest for about the same light and field as r.", "The ratio of n³r to the clamped permittivity along the field is largest for about the same light and field as r."]}, "run_times": {"this_property": ["r²SCAN DFPT Raman tensors and χ⁽²⁾ with their ground state (18 atoms, 18 k-points, 32-point k-mesh for the density and further k-points of its own for the field's response): 65 s on 16 vCPUs (AMD EPYC).", "r²SCAN DFPT Γ-point phonons, permittivity and Born charges with their ground state (18 atoms, 50 k-points, further k-points of its own for the field's response): 74 s on 16 vCPUs (Intel Xeon).", "Together these used 37 vCPU-minutes."]}}